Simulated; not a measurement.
{"reaction": "[TiF₆]²⁻ + F⁻ ⇌ [TiF₇]³⁻", "what": "Binding of F⁻, to give Ti(IV) with 7 × fluoride, at a net charge of −3", "ligand": {"name": "fluoride", "as_a_neutral_molecule": "HF", "SMILES_without_its_movable_protons,_and_with_its_donors_numbered": "[F-:1]"}, "about": "An equilibrium in water at 25 °C and infinite dilution, of the sort that decides what wet etches, cleans and polishes dissolve and keep in solution. A complex here has one central atom, and is given in its lowest form found, with whatever number of bound waters that has. Ions and ligands are crossed to fill series, so many of these species would really precipitate, polymerise or react further, or form too slowly to be seen, and none of that is considered.", "series": ["Binding of F⁻, to give M(IV) with 7 × fluoride, at a net charge of −3", "Binding of L, with a charge of −1, to give Ti(IV) with 7 × L, at a net charge of −3", "Binding of F⁻, to give Ti(IV) with n × fluoride, at a net charge of +4 − n"], "method": {"solvent": "There are two models of the water, both inside a continuum. The fuller one gives each solute 12 explicit outer waters, beyond any that are bound to its centre. The other has no outer waters. The continuum has no hydrogen bonds, and hydrates small or highly charged ions too weakly, so without outer waters a reaction that neutralises charge is often too favourable by many powers of ten.", "structures": "The learned potential OrbMol-v2, with a cheap continuum and corrections from DFT, searched the number of bound waters, the donors, the protons' places, the shape and the conformation. The lowest forms were then relaxed in B3LYP-D4 by PySCF, in C-PCM water with SMD's radii, with def2-SVP on H to F, def2-TZVP on heavier atoms (less the main groups' f functions), and diffuse functions on N, chalcogens and halogens. They were ranked by their free energy in ωB97M-V, the main method, less 8 kJ/mol for each bound water, which is our estimate of its gain from outer waters. The lowest was given outer waters, as were any close second and any likely form with one or two more bound waters, which may last only among outer ones. The lowest of those was then taken, by that method and the potential's vibrations, or by DFT's own where those were in doubt. It's used in every method. The model with no outer waters uses the form from which that cluster was begun, which needn't be its own lowest. Except under its clusters, a species is described below as it is with no outer waters.", "outer_waters": "The learned potential searched about 250 arrangements of the outer waters on that form, and B3LYP-D4 relaxed the whole of the likeliest cluster in which the solute keeps its protons and ligands. Its vibrations are from one-sided differences of DFT's forces, less the potential's estimate of their anharmonic error. A solute X has the chemical potential of X(H₂O)₁₂, less that of (H₂O)₁₂ at a twelfth of the liquid's concentration. One minimum so stands for the liquid's many arrangements. Bound waters may come off as it relaxes, which leaves more than 12 outer ones, and those further ones are subtracted at water's own chemical potential. The solute's conformation isn't searched again among the waters, so it may keep an inner hydrogen bond that they would really open. A free ligand, or an ion with only water's ligands, usually has the mean of two or three independent searches. Any CCSD(T) value with outer waters is ωB97M-V's, plus what CCSD(T) changes in the reaction without them, in which each proton is for this counted as H₃O⁺ less H₂O. There is none if a species has another form among the waters.", "free_energies": "All methods share the terms for nuclear motion: a rigid rotor with B3LYP-D4's unscaled harmonic vibrations, from differences of its forces, with Grimme's free-rotor entropy for modes under about 100 cm⁻¹. Small imaginary wavenumbers, which waters' nearly free turns often give, count as real. The terms include the spin's multiplicity and the symmetry number, which for a complex and its clusters is that of its donors on the nearest ideal polyhedron, halved if it's chiral and its ligand isn't. A linear complex has the whole molecule's, if that is larger. Other forms, conformers and orbital degeneracy aren't counted. Solutes are at 1 mol/L, and water is the pure liquid.", "stand_ins": "So it searched again, with a closed-shell element standing in for the centre, for the forms and outer waters of [TiF₆]²⁻, and for the forms and outer waters of [TiF₇]³⁻. DFT relaxed both results with the real element, and the second was taken if it was clearly lower or a new form.", "energies": "Final energies are single points by PySCF, in the def2-TZVPD basis with density fitting, in SMD's continuum of water at 25 °C, with SMD18's radii for Br and I and at least 2 Å for each metal. Elements past Kr have def2's scalar-relativistic core potentials, and there is no other relativity, no spin–orbit coupling and no counterpoise correction. The second continuum is C-PCM, with 1.2 times the van der Waals radii (1.32 Å for H, and at least 2.4 Å for metals) and no surface tensions. The values in a vacuum are on the same structures. There most ions with two or more negative charges don't bind their last electrons, which only the basis holds in.", "water": "With outer waters, a water molecule's chemical potential is the step from (H₂O)₁₂ to (H₂O)₁₃, by the means of about 16 searches of each. Without them, it's that of one molecule in the continuum, at 55.34 mol/L.", "properties": "Charges, spins and Wiberg's bond orders are of ωB97M-V's orbitals in SMD, in intrinsic atomic orbitals that are built on the free atoms' Hartree–Fock orbitals. The frontier levels are that calculation's too, where the lowest empty one is often a diffuse state, and the dipole is about the centre of mass.", "tests": "Of 464 species that were searched again with twice the starts, 13 came out over 14 kJ/mol lower with outer waters, which is 2.5 powers of ten in a constant, and 13 as much higher. The largest fall was 25 kJ/mol. Of 925 searches of outer waters on ions that had several, 1 ended over 25 kJ/mol above their middle one, or the lower of two. Such a stray is left out, but wouldn't be noticed in a complex with a ligand, which nearly always has only one. In 189 reactions with no outer waters, ωB97M-V/def2-QZVPPD was 2.9 kJ/mol from the main method on average (4.2% of their free energies' mean size). In 189 reactions with no outer waters, ωB97M-V by Psi4 was 0.9 kJ/mol from the main method on average (1.3% of their free energies' mean size).", "runs": "The runs below include those on rival forms, whose warnings needn't apply to the forms that are used."}, "doubts": ["Some of these results are doubtful; see the notes after them."], "results": [{"model": "with 12 outer waters", "equation": "[TiF₆]²⁻ + F⁻ ⇌ [TiF₇]³⁻", "known_error": "Against 553 binding constants that were measured, or follow from measured constants, ωB97M-V's values with 12 outer waters were 2.5 powers of ten off on average (50% of their mean size), with a mean error of +1.8. The other methods' average misses were: PBE0-D3(BJ) 3.3, r²SCAN-D4 2.9, CCSD(T) 2.5 (on 131). Between like-charged cases that differ only in the ion or the ligand, the 2741 changes were off by 67% of their measured mean size, and 92% of the 1754 of a power of ten or more had the right sign. Within one oxidation state, the 2708 changes were off by 67% of their measured mean size, and 92% of the 1736 of a power of ten or more had the right sign. The check of ωB97M-V, whose marks were 2 powers of ten, 50% and 85%, was missed. For the 270 with a ligand that we class, like this one, as binding by one donor, the mean error was +0.3, with a standard deviation of 1.9. For the 44 with this ligand, the mean error was +0.1, with a standard deviation of 1.5. Too few have this case's charges or this ion to give an error for those.", "scatter": "Independent searches of one solute's outer waters scatter by about 6 kJ/mol, which here is a standard deviation of about 1.5 in the value.", "log₁₀ K of binding": {"ωB97M-V": -13.4, "PBE0-D3(BJ)": -17.1, "r²SCAN-D4": -13.3}, "agreement": "The 3 methods agree in sign, and span 3.8, or 28% of ωB97M-V's value. They share the structures and the model of the water, whose errors aren't in that spread."}, {"model": "with no outer waters", "equation": "[TiF₆]²⁻ + F⁻ ⇌ [TiF₇]³⁻", "known_error": "Against 553 binding constants that were measured, or follow from measured constants, ωB97M-V's values with no outer waters were 9.3 powers of ten off on average (185% of their mean size), with a mean error of +9.3. The other methods' average misses were: PBE0-D3(BJ) 10.0, r²SCAN-D4 10.1, LC-ωPBE-D3(BJ) 10.4, CCSD(T) 9.1 (on 188). Between like-charged cases that differ only in the ion or the ligand, the 2741 changes were off by 121% of their measured mean size, and 93% of the 1754 of a power of ten or more had the right sign. Within one oxidation state, the 2708 changes were off by 120% of their measured mean size, and 93% of the 1736 of a power of ten or more had the right sign. The check of ωB97M-V, whose marks were 2 powers of ten, 50% and 85%, was missed. For the 270 with a ligand that we class, like this one, as binding by one donor, the mean error was +6.9, with a standard deviation of 5.1. For the 44 with this ligand, the mean error was +14.4, with a standard deviation of 3.7. Too few have this case's charges or this ion to give an error for those.", "log₁₀ K of binding": {"ωB97M-V": -17.2, "PBE0-D3(BJ)": -18.9, "r²SCAN-D4": -15.8, "LC-ωPBE-D3(BJ)": -19.7}, "agreement": "The 4 methods agree in sign, and span 3.9, or 23% of ωB97M-V's value. They share the structures and the model of the water, whose errors aren't in that spread.", "in_another_continuum": {"ωB97M-V in C-PCM": -19.1}}], "free_energy's_parts_kJ_per_mol": {"ωB97M-V energy in a vacuum": 750.9, "ωB97M-V SMD solvation": -678.5, "B3LYP-D4 nuclear motion, with spin and symmetry": 25.5, "total with no outer waters": 97.9, "ωB97M-V change to the model with outer waters": -21.2, "total with 12 outer waters": 76.7}, "species": [{"species": "[TiF₆]²⁻", "spin": "singlet", "coordination_number": 6, "shape": "octahedral", "bonds_to_the_centre": [{"donor": "F", "B3LYP-D4_lengths_Å": [1.883, 1.883, 1.884, 1.884, 1.884, 1.884], "ωB97M-V_bond_orders": [0.62, 0.62, 0.62, 0.62, 0.62, 0.62]}], "ωB97M-V_charges_e": {"Ti": 1.66, "F, on average": -0.61}, "ωB97M-V_levels_eV": {"highest filled": -11.841, "lowest empty": 0.884}, "ωB97M-V_dipole_D": 0.01, "ωB97M-V_SMD_solvation_energy_kJ_per_mol": -846.5, "B3LYP-D4_zero_point_energy_kJ_per_mol": 29.7, "B3LYP-D4_symmetric_stretch_of_the_bonds_to_the_centre_cm⁻¹": 573, "symmetry_number": 24, "searched": {"relaxations by the learned potential": 704, "constitutions ranked by DFT": 7, "forms that DFT began to relax": 4}, "its_clusters_with_outer_waters": [{"hydrogen_bonds_given_to_the_outer_waters": 0, "hydrogen_bonds_taken_from_them": 8, "ωB97M-V_charge_on_them_e": -0.37, "B3LYP-D4_bonds_to_the_centre_Å": {"F": [1.859, 1.866, 1.872, 1.875, 1.907, 1.908]}, "ωB97M-V_chemical_potential_less_that_with_no_outer_waters_kJ_per_mol": -13.2}]}, {"species": "F⁻", "spin": "singlet", "ωB97M-V_most_negative_donor's_charge_e": -1.0, "ωB97M-V_levels_eV": {"highest filled": -10.196, "lowest empty": 3.901}, "ωB97M-V_dipole_D": 0.0, "ωB97M-V_SMD_solvation_energy_kJ_per_mol": -358.7, "B3LYP-D4_zero_point_energy_kJ_per_mol": 0.0, "symmetry_number": 1, "its_clusters_with_outer_waters": [{"hydrogen_bonds_given_to_the_outer_waters": 0, "hydrogen_bonds_taken_from_them": 5, "ωB97M-V_charge_on_them_e": -0.36, "ωB97M-V_chemical_potential_less_that_with_no_outer_waters_kJ_per_mol": -73.5}, {"hydrogen_bonds_given_to_the_outer_waters": 0, "hydrogen_bonds_taken_from_them": 4, "ωB97M-V_charge_on_them_e": -0.35, "ωB97M-V_chemical_potential_less_that_with_no_outer_waters_kJ_per_mol": -68.4}, {"hydrogen_bonds_given_to_the_outer_waters": 0, "hydrogen_bonds_taken_from_them": 4, "ωB97M-V_charge_on_them_e": -0.33, "ωB97M-V_chemical_potential_less_that_with_no_outer_waters_kJ_per_mol": -70.5}]}, {"species": "[TiF₇]³⁻", "spin": "singlet", "coordination_number": 7, "shape": "pentagonal bipyramidal", "bonds_to_the_centre": [{"donor": "F", "B3LYP-D4_lengths_Å": [1.898, 1.898, 1.995, 1.995, 1.996, 1.997, 1.997], "ωB97M-V_bond_orders": [0.61, 0.6, 0.5, 0.5, 0.5, 0.5, 0.5]}], "ωB97M-V_charges_e": {"Ti": 1.68, "F, on average": -0.67}, "ωB97M-V_levels_eV": {"highest filled": -9.726, "lowest empty": 1.053}, "ωB97M-V_dipole_D": 0.01, "ωB97M-V_SMD_solvation_energy_kJ_per_mol": -1883.6, "B3LYP-D4_zero_point_energy_kJ_per_mol": 32.8, "B3LYP-D4_symmetric_stretch_of_the_bonds_to_the_centre_cm⁻¹": 515, "symmetry_number": 10, "searched": {"relaxations by the learned potential": 880, "constitutions ranked by DFT": 4, "forms that DFT began to relax": 9}, "B3LYP-D4_harmonic_wavenumbers_cm⁻¹": "50 74 179 189 229 233 254 260 292 353 353 382 384 388 423 424 498 515", "B3LYP-D4_atoms_Å": "Ti 0.000 0.000 0.000; F 1.461 0.861 1.052; F 0.997 -1.613 -0.081; F -0.361 -0.325 1.935; F -0.998 1.612 0.083; F -0.685 -0.319 -1.846; F 1.275 0.842 -1.286; F -1.688 -1.057 0.143", "its_clusters_with_outer_waters": [{"hydrogen_bonds_given_to_the_outer_waters": 0, "hydrogen_bonds_taken_from_them": 11, "ωB97M-V_charge_on_them_e": -0.69, "B3LYP-D4_bonds_to_the_centre_Å": {"F": [1.844, 1.89, 1.93, 1.942, 1.992, 2.059, 2.072]}, "ωB97M-V_chemical_potential_less_that_with_no_outer_waters_kJ_per_mol": -105.3}], "the_first_cluster's_B3LYP-D4_atoms_Å": "Ti 0.000 0.000 0.000; F 1.637 0.906 0.891; F 0.845 -1.638 -0.053; F -0.070 -0.339 1.962; F -0.775 1.722 0.065; F -0.798 -0.582 -1.806; F 1.144 0.692 -1.408; F -1.791 -0.640 0.333; O 1.516 2.194 3.211; H 1.511 1.665 2.376; H 1.819 1.574 3.891; O -1.518 0.065 4.189; H -1.415 1.040 4.285; H -0.954 -0.138 3.409; O -1.082 2.833 4.014; H -1.638 2.869 3.199; H -0.166 2.667 3.691; O 1.139 -1.928 -3.249; H 0.469 -1.426 -2.736; H 1.979 -1.703 -2.806; O -2.610 -2.548 -1.990; H -1.961 -1.820 -1.847; H -2.333 -2.957 -2.822; O 2.820 3.011 -0.308; H 3.217 3.423 0.474; H 2.353 2.219 0.044; O 1.878 -1.968 2.901; H 1.171 -1.373 2.557; H 2.013 -1.686 3.818; O 3.407 -0.699 -1.781; H 2.625 -0.114 -1.654; H 3.643 -0.943 -0.864; O -3.548 0.086 2.243; H -2.952 -0.227 1.523; H -2.977 0.027 3.042; O -2.684 2.709 1.727; H -3.127 1.853 1.932; H -1.997 2.444 1.079; O -1.614 1.296 -3.528; H -2.028 0.795 -4.245; H -1.301 0.608 -2.895; O 3.757 -0.738 1.129; H 3.303 -1.344 1.751; H 3.068 -0.049 1.001"}], "notes_on_the_results": {"doubts": ["[TiF₇]³⁻: Other clusters with outer waters were dropped as DFT relaxed them (in 2 attempts, a ligand came off the centre), so any that lasted may be untypical."]}, "run_times": ["a search by a learned potential (OrbMol-v2, with a cheap continuum), with single points by B3LYP-D4 in C-PCM water in PySCF, 2 runs (3 to 10 atoms): 18 to 57 s each on 8 vCPUs (AMD EPYC).", "relaxation of the likeliest forms by B3LYP-D4 in C-PCM water, in PySCF, 5 runs (3 to 8 atoms): 17 to 294 s each on 4 vCPUs (AMD EPYC).", "a search by a learned potential (OrbMol-v2, with a cheap continuum), with single points and forces by B3LYP-D4 in C-PCM water in PySCF (10 atoms): 106 s on 8 vCPUs (Intel Xeon).", "a search by a learned potential (OrbMol-v2, with a cheap continuum and a closed-shell stand-in for the centre), with single points by B3LYP-D4 in C-PCM water in PySCF (10 atoms): 66 s on 8 vCPUs (AMD EPYC).", "a search by a learned potential (OrbMol-v2, with a cheap continuum and a closed-shell stand-in for the centre), with single points and forces by B3LYP-D4 in C-PCM water in PySCF (10 atoms): 94 s on 8 vCPUs (AMD EPYC).", "vibrations by B3LYP-D4 in C-PCM water, in PySCF, 3 runs (3 to 8 atoms): 5 to 151 s each on 4 vCPUs (AMD EPYC).", "def2-TZVPD single points in PySCF, in four functionals in SMD water, and in ωB97M-V also in C-PCM and a vacuum, 5 runs (1 to 8 atoms): 8 to 237 s each on 4 vCPUs (AMD EPYC).", "a search for forms with more bound waters by a learned potential (OrbMol-v2, with a cheap continuum), with single points by B3LYP-D4 in C-PCM water in PySCF (10 atoms): 27 s on 8 vCPUs (AMD EPYC).", "a search of outer waters by a learned potential (OrbMol-v2, with a cheap continuum), 5 runs (37 to 44 atoms): 409 to 755 s each on 32 vCPUs (AMD EPYC).", "relaxation with outer waters by B3LYP-D4 in C-PCM water, in PySCF, 7 runs (37 to 44 atoms): 219 to 2,648 s each on 16 vCPUs (AMD EPYC, Intel Xeon).", "a search of outer waters by a learned potential (OrbMol-v2, with a cheap continuum), with a closed-shell stand-in for the centre, 2 runs (43 to 44 atoms): 916 to 940 s each on 32 vCPUs (AMD EPYC).", "vibrations with outer waters by B3LYP-D4 in C-PCM water, in PySCF, 6 runs (37 to 44 atoms): 590 to 2,685 s each on 32 vCPUs (AMD EPYC, Intel Xeon).", "def2-TZVPD single points in PySCF, in three functionals in SMD water, 2 runs (43 to 44 atoms): 476 to 1,015 s each on 16 vCPUs (AMD EPYC).", "single point by B3LYP-D4 in C-PCM water, in PySCF (1 atoms): 10 s on 4 vCPUs (AMD EPYC).", "def2-TZVPD single points in PySCF, in three functionals in SMD water, 3 runs (37 atoms): 510 to 528 s each on 8 vCPUs (AMD EPYC).", "a search by a learned potential (OrbMol-v2, with a cheap continuum), with single points by B3LYP-D4 in C-PCM water in PySCF (8 atoms): 45 s on 16 vCPUs (AMD EPYC).", "a search by a learned potential (OrbMol-v2, with a cheap continuum), with single points and forces by B3LYP-D4 in C-PCM water in PySCF (8 atoms): 55 s on 16 vCPUs (AMD EPYC).", "a search by a learned potential (OrbMol-v2, with a cheap continuum and a closed-shell stand-in for the centre), with single points by B3LYP-D4 in C-PCM water in PySCF (8 atoms): 48 s on 16 vCPUs (AMD EPYC).", "a search by a learned potential (OrbMol-v2, with a cheap continuum and a closed-shell stand-in for the centre), with single points and forces by B3LYP-D4 in C-PCM water in PySCF (8 atoms): 44 s on 16 vCPUs (AMD EPYC)."]}